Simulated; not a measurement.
{"formula": "Sc3Ru2PdIn3", "space_group": "P-62m", "property": "Mössbauer parameters", "of": {"nucleus": "99Ru"}, "method": {"name": "r²SCAN", "program": "dft", "known_error": "In our tests its isomer shifts missed 11 measured ones by 0.06 mm/s on average, of a range of 1.9."}, "notes": ["The parameters are for atoms at rest. Velocities are for the γ ray of 89.4 keV. The coupling is eQVzz, for the excited level's tabulated quadrupole moment Q of +231 mb (Stone, IAEA, INDC(NDS)-0833, 2021).", "The isomer shift is against Ru metal, from the density at the nucleus by a straight line that is fitted to the measured shifts of 11 sites. Four of those are complex ions, which we calculated in salts of our own choice. We haven't compared this nucleus's calculated couplings with measured ones.", "Spin–orbit coupling is left out, which can move the gradients at and beside In. In our tests it moved some heavy elements' by next to nothing, and Bi's in Bi₂Se₃ by over half."], "values": {"sites": {"Ru": {"isomer_shift_mm_per_s": -0.22, "quadrupole_coupling_mm_per_s": 0.45, "Vzz_1e21_V_per_m2": 5.76, "asymmetry": 0, "Vzz_axis": "along c"}}}, "structure": {"cell": {"a": 7.604, "c": 3.398}, "sites": [["Sc", "3f", 0.3995, 0, 0], ["Ru", "2d", "1/3", "2/3", 0.5], ["Pd", "1a", 0, 0, 0], ["In", "3g", 0.7229, 0, 0.5]], "relaxed_in": "r²SCAN", "starting_structure": "a calculated one from the Alexandria database"}, "ground_state": {"method": "r²SCAN", "program": "dft", "energy_above_hull_meV_per_atom": 72, "magnetic_order": "none"}, "notes_on_the_results": {"notes": ["By Löwdin's projections, Ru's d orbitals hold 7.60 electrons, and dxy + dx²−y² − (dxz + dyz)/2 − dz² is +0.02, with z along the axis of Vzz. These counts move charge from anions to cations, so they compare only between sites with like neighbours, and to about 0.03 electron. A positive imbalance makes Vzz more positive, but uneven p orbitals, which aren't counted, often outweigh it."]}, "run_times": {"this_property": ["r²SCAN single point with electric field gradients (9 atoms, 2,904 k-points): 27 s on 16 vCPUs (Intel Xeon).", "r²SCAN single point with electric field gradients (9 atoms, 1,539 k-points): 55 s on 4 vCPUs (Intel Xeon).", "r²SCAN single point (9 atoms, 735 k-points): 50 s on 4 vCPUs (Intel Xeon).", "Together these used 14 vCPU-minutes."]}}